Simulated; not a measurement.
{"formula": "SrBiPaO2", "space_group": "I4mm", "property": "relaxed structure and formation energy", "method": {"name": "r²SCAN", "program": "dft", "known_error": "On compounds of Pa to Cm in our tests, with or without rVV10, it missed over 50 measured formation enthalpies by 0.07 to 0.08 eV per atom and 147 volumes by 2.2% on average. Its competing phases and elements may have used any of our builds. Put on one zero, their energies agreed within 0.13 meV per atom in nine of ten, but about one magnetic run in fifty ended in another state."}, "notes": ["A learned potential took the relaxation's first steps, and DFT finished it. No distortion of lower symmetry was looked for, except any that an order of spins or orbitals brings, so the crystal may be unstable against one.", "The hull is built from a list of measured and predicted phases of these elements, in the same method. Most of those were relaxed by a learned potential and then loosely by DFT, which in a few left the potential's cell as it was.", "In our tests the cohesive energies of Th to Cm missed by up to 1 eV per atom.", "Without spin–orbit coupling, which lowers free atoms of Tl, Pb, Bi and Po, the cohesive energy is too high.", "Our list of phases has no other structure of this formula, so none was compared.", "Few compounds of Pa have been made, so a missing competing phase is likelier than usual.", "Protactinium has no stable isotope, so this crystal is radioactive.", "Where empty 5f levels set the gap, that in r²SCAN can be far narrower than a hybrid functional's, and we haven't tested it against measurement.", "With spin–orbit coupling a gap in r²SCAN is usually too narrow, so it needn't be nearer the real one than the gap without."], "caution": "Some of these results are doubtful; see the notes after them.", "values": {"formation_energy_eV_per_atom": -2.711, "energy_above_hull_meV_per_atom": 0, "cohesive_energy_eV_per_atom": 5.94, "band_gap_eV": 0.24, "gap_is_direct": false, "least_direct_gap_eV": 0.3, "density_g_per_cm3": 8.82, "volume_Å3_per_atom": 21.07, "magnetic_order": "none", "formation_energy_with_spin_orbit_eV_per_atom": -2.735, "band_gap_with_spin_orbit_eV": 0.0, "states_at_fermi_level_with_spin_orbit_per_eV_per_atom": null, "dimensions_of_bonding": 3, "is_polar": true, "nearest_neighbours_Å": {"Pa–O": 2.22, "Sr–O": 2.51, "Bi–Pa": 3.43}, "neighbours": {"Sr": "4 O at 2.51 Å and 4 Bi at 3.56 Å", "Bi": "4 Pa at 3.43 Å and 4 Sr at 3.56 Å", "Pa": "4 O at 2.22 Å and 4 Bi at 3.43 Å", "O": "2 Pa at 2.22 Å (127° apart) and 2 Sr at 2.51 Å"}, "shortest_distances_of_other_pairs_Å": {"Sr–Pa": 3.77, "Sr–Sr": 3.98, "Bi–Bi": 3.98, "Pa–Pa": 3.98}, "lowest_mixture_of_other_formulas": [{"formula": "PaO2", "space_group": "Fm-3m", "share_of_atoms": 0.6, "formation_energy_eV_per_atom": -3.833, "structure_is_from": "the Materials Project"}, {"formula": "SrBi", "space_group": "P-62m", "share_of_atoms": 0.4, "formation_energy_eV_per_atom": -1.019, "structure_is_by_analogy": true}], "energy_above_that_mixture_meV_per_atom": -4}, "structure": {"cell": {"a": 3.977, "c": 13.321}, "sites": [["Sr", "2a", 0, 0, 0], ["Bi", "2a", 0, 0, 0.3365], ["Pa", "2a", 0, 0, 0.6889], ["O", "4b", 0, 0.5, 0.1152]], "relaxed_in": "r²SCAN", "before_relaxation": {"source": "a calculated one from the Alexandria database", "space_group": "I4mm", "cell": {"a": 4, "c": 13.437}, "sites": [["Sr", "2a", 0, 0, 0], ["Bi", "2a", 0, 0, 0.3361], ["Pa", "2a", 0, 0, 0.688], ["O", "4b", 0, 0.5, 0.1154]]}}, "notes_on_the_results": {"notes": ["The values with spin–orbit coupling rest on a further run, with no atom moved. All the others leave it out. With Pa to Cm we haven't tested the coupling's effect on the formation energy against measurement, and it can differ much between functionals and between programs. The states vary steeply with energy near the Fermi level, so their average can be far from the density at that level itself.", "With a gap as narrow as this crystal's, r²SCAN can put the wrong valley lowest, as it does in Ge.", "Through its 4 O, Sr shares edges with 4 Pa, and corners with 4 Sr (Sr–O–Sr 105°). Through its 4 O, Pa shares edges with 4 Sr, and corners with 4 Pa (Pa–O–Pa 127°). That count leaves out Bi.", "The formation energy is relative to fcc Sr (ferromagnetic in r²SCAN, unlike the real metal; the moments lower that metal by about 8 meV per Sr atom), rhombohedral Bi, tetragonal Pa and O₂ molecules.", "No lower state came from starting with parallel or opposed spins.", "The band gap is indirect, from Γ to the zone-boundary point k = (0, 0, 1). The least direct gap lies at the zone-boundary point k = (0, 0, 1). Here k is in the reciprocal axes of the conventional cell.", "With spin–orbit coupling it has no gap, as the valence and conduction bands touch."]}, "run_times": {"relaxation_and_ground_state": ["The learned potential PET-MAD, first guess at the structure, which DFT may not use (5 atoms): 12 s on 4 vCPUs (AMD EPYC).", "r²SCAN single point, 12 runs: from 5 s (5 atoms, 147 k-points, light settings) to 30 s (10 atoms, 100 k-points, spin-polarised, light settings) on 4 vCPUs (Intel Xeon), summing to 2.3 min.", "r²SCAN relaxation (5 atoms, 243 k-points, 7 steps): 16 s on 4 vCPUs (Intel Xeon).", "r²SCAN single point with band energies, 6 runs (5 atoms, 243 k-points): from 9 s (bands at 12 k-points) to 17 s (bands at 127 k-points) on 4 vCPUs (Intel Xeon), summing to 67 s.", "r²SCAN+SOC single point with band energies (5 atoms, 147 k-points, bands at 10 k-points): 14 s on 4 vCPUs (Intel Xeon).", "r²SCAN+SOC single point with density of states (5 atoms, 243 k-points, 1,944-point k-mesh for the density of states): 36 s on 16 vCPUs (Intel Xeon).", "Together these used 26 vCPU-minutes."]}}